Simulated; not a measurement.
{"material": "amorphous Hf₅₀W₂₇Ba₂₃ oxide", "nominal_atomic_percent": {"Ba": 7.57, "Hf": 16.45, "O": 67.11, "W": 8.88}, "how_its_cells_were_made": "The learned potential PET-MAD-S 1.6 cooled 6 melts of about 101 atoms (starting temperature 4400 to 4500 K) at 98 to 99 K/ps, with its pressure corrected to DFT's, to 45% of their starting temperature, and then to 300 K in a few ps. VASP, in r²SCAN+rVV10 without spin, then relaxed each glass's atoms and volume at 0 K. Springs kept the hot anions from pairing. So fast a quench leaves more disorder than a real glass has, and the composition may really crystallise or unmix.", "cell": "Number 6 of 6. One cell's values scatter about the glass's.", "atoms_in_the_cell": {"Ba": 8, "Hf": 17, "O": 69, "W": 9}, "structure": {"method": "A learned potential's quench, last relaxed in r²SCAN+rVV10 by our DFT code.", "cubic_cell_side_angstrom": 11.597, "positions_angstrom": {"Ba": [[1.36, 5.43, 3.57], [10.01, 5.56, 8.23], [10.94, 9.13, 2.25], [7.47, 1.86, 8.63], [6.46, 8.94, 2.41], [7.91, 2.52, 4.03], [1.01, 11.29, 8.76], [0.68, 3.06, 0.35]], "Hf": [[6.56, 8.08, 6.8], [1.44, 6.84, 10.86], [4.49, 2.81, 2.22], [3.07, 6.4, 6.91], [5.4, 5.44, 3.84], [2.49, 4.25, 9.2], [3.82, 1.68, 10.41], [4.69, 3.62, 6.78], [3.7, 9.36, 5.61], [9.38, 9.67, 8.54], [6.84, 11.24, 6.23], [7.53, 7.41, 10.53], [6.09, 10.42, 9.9], [2.84, 9.81, 11.37], [5.91, 4.8, 9.39], [4.39, 7.59, 9.47], [4.13, 5.74, 0.76]], "O": [[8.35, 3.99, 1.23], [4.23, 9.57, 9.81], [9.93, 2.85, 7.68], [3.7, 4.64, 2.62], [0.84, 5.16, 9.87], [5.47, 0.53, 10.61], [3.98, 11.38, 5.89], [6.52, 4.07, 7.57], [3.43, 2.44, 5.65], [9.33, 10.89, 1.15], [2.41, 7.63, 5.42], [5.82, 1.82, 6.33], [10.06, 0.08, 8.01], [8.24, 1.56, 11.37], [0.43, 1.13, 6.63], [1.68, 10.24, 1.48], [6.82, 9.15, 11.34], [10.1, 4.52, 10.96], [8.16, 11.02, 9.78], [3.91, 1.12, 3.25], [4.78, 5.9, 8.13], [4.36, 8.12, 7.14], [10.71, 5.04, 2.15], [4.37, 2.96, 8.7], [4.26, 8.74, 3.78], [2.73, 0.04, 10.6], [5.43, 3.3, 4.07], [10.45, 10.23, 10.28], [2.27, 10.22, 4.19], [0.76, 6.63, 6.93], [10.83, 1.11, 10.96], [3.4, 7.54, 11.35], [5.63, 6.51, 10.75], [6.11, 11.25, 8.04], [1.3, 8.87, 10.58], [10.42, 2.25, 4.93], [6.42, 1.84, 1.83], [6.37, 8.27, 8.86], [9.1, 7.96, 9.43], [5.88, 9.55, 5.63], [8.02, 9.65, 7.01], [5.67, 4.12, 1.08], [2.64, 4.45, 7.24], [8.84, 7.69, 3.68], [3.93, 4.71, 10.53], [8.42, 6.77, 0.7], [6.22, 0.36, 4.39], [1.97, 2.44, 9.72], [4.23, 5.35, 5.51], [10.21, 1.97, 2.17], [3.44, 2.36, 0.6], [1.82, 7.83, 2.59], [9.82, 5.4, 5.14], [2.06, 5.63, 0.78], [5.26, 6.64, 2.22], [11.12, 6.91, 0.22], [11.48, 11.47, 3.5], [2.56, 6.83, 8.94], [4.11, 9.65, 1.4], [8.59, 0.77, 6.03], [8.3, 6.98, 6.59], [1.91, 9.62, 6.83], [6.38, 6.93, 5.04], [11.44, 8.43, 4.79], [6.39, 3.15, 10.49], [11.02, 9.01, 7.52], [7.73, 5.58, 9.6], [1.2, 2.57, 3.03], [7.46, 5.08, 3.83]], "W": [[8.4, 6.39, 4.8], [7.16, 2.88, 0.54], [10.29, 1.39, 6.75], [11.34, 1.62, 3.45], [2.77, 9.33, 2.73], [0.67, 8.34, 6.33], [9.89, 5.64, 0.69], [4.55, 1.19, 4.94], [9.51, 11.56, 11.13]]}}, "density": {"method": "The volume that VASP's r²SCAN+rVV10 gave after the learned potential's quench.", "known_error": "It was 4% from the measured density (root mean square) in 45 oxide glasses and dense films.", "g_per_cm3": 7.34}, "thermal_conductivity": {"method": "Calculated by the harmonic theory of Allen and Feldman, in r²SCAN+rVV10 without spin, by our plane-wave PAW DFT code. That relaxed the cell's atoms again at its volume, to 0.003 eV/Å, and found its force constants by perturbation theory, at 500 eV and Γ. They were interpolated to 4×4×4 wavevectors, with the long-ranged forces of the Born charges. A mode's diffusivity sums its couplings to the others by the heat flux, and we gave that sum's delta function a Gaussian's standard deviation of 0.98 meV, which is four spacings of the lower half of the modes. The modes have Bose–Einstein statistics, and the structure is frozen at every temperature. Anharmonicity, the long free paths of sound waves, any electrons' heat and a film's interfaces are left out.", "known_error": "It usually reads low, and it failed its check on films. For about 55 bulk oxide glasses at room temperature, it gave a median 0.8 of the measured value, and 0.65 to 1.1 for eight in ten. About a quarter of those were measured as diffusivities, which we multiplied by our own heat capacities. For 19 oxide and nitride films the median was 0.8 too, but that range was 0.5 to 1.6, and it predicted the changes between one laboratory's films no better than assuming none. In–Zn and In–Ga–Zn oxides read 0.45 to 0.75, and no oxide of Hf or Zr could be checked. Other temperatures are nearly unchecked, and the cold values can be much lower still, as Si₃N₄'s was at 100 K.", "at_300_k_w_per_m_k": 0.489, "along_x_y_and_z_at_300_k_w_per_m_k": [0.438, 0.523, 0.506], "by_temperature_w_per_m_k": {"100 K": 0.283, "150 K": 0.359, "200 K": 0.416, "250 K": 0.458, "300 K": 0.489, "400 K": 0.529, "500 K": 0.551, "600 K": 0.565}}, "dielectric_response": {"method": "Perturbation theory in r²SCAN+rVV10 by our DFT code, on a shifted 2×2×2 mesh, with the ions' part from the harmonic modes at Γ. One soft mode can dominate that part in a cell.", "known_error": "These weren't themselves checked against measurements. In 356 oxide cells both constants were a median 2% above those of a method in VASP, whose static constant erred by about 25% against measured oxides. That one was 1.6 to 1.8 times too high for five of nine films with much La or Zr, and only 0.4 to 0.6 of the four highest measured constants, those of Nb₂O₅, SrTa₂O₆, LaLuO₃ and a bismuth borate.", "electronic_dielectric_constant": 3.69, "static_dielectric_constant": 14.1, "mean_born_charges_e": {"Ba": 2.86, "Hf": 4.71, "O": -2.13, "W": 4.88}}, "run_times": ["r²SCAN+rVV10 relaxation, perturbation theory with a field and Allen–Feldman sums in our DFT code (103 atoms): 1,018 s on 16 vCPUs (AMD EPYC)."]}